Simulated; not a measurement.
{"formula": "BiSbP", "space_group": "P-1", "property": "band gap", "method": {"name": "HSE06, without phonons or spin–orbit coupling, but for the values that name the coupling", "program": "dft", "known_error": "In our tests HSE06 closed several narrow gaps, of up to 0.3 eV, and an optical one of 0.75 eV. A zero can also be false where the real crystal has a lower symmetry."}, "values": {"band_gap_eV": 0.0, "band_gap_with_spin_orbit_eV": 0.0}, "structure": {"cell": {"a": 4.489, "b": 6.371, "c": 6.969, "alpha": 110.81, "beta": 103.24, "gamma": 101.68}, "sites": [["Bi", "2i", 0.1259, 0.4218, 0.3081], ["Sb", "2i", 0.2017, 0.9095, 0.3183], ["P", "2i", 0.4579, 0.8295, 0.0124]], "relaxed_in": "r²SCAN+rVV10", "starting_structure": "a calculated one from the Alexandria database"}, "ground_state": {"method": "r²SCAN+rVV10", "program": "dft", "energy_above_hull_meV_per_atom": 93, "band_gap_eV": 0.0, "band_gap_with_spin_orbit_eV": 0.0, "magnetic_order": "none"}, "notes_on_the_results": {"notes": ["The valence and conduction bands overlap, by at least 0.61 eV.", "When HSE06 is made self-consistent with spin–orbit coupling, any gap is still under 0.05 eV.", "The remaining notes are on the crystal's structure and ground state.", "Spin–orbit coupling takes the ground state's density of states at the Fermi level from 0.17 to 0.13 per eV per atom."]}, "run_times": {"this_property": ["HSE06 single point with band energies (6 atoms, 96 k-points, bands at 9 k-points): 21 s on 16 vCPUs (AMD EPYC).", "HSE06+SOC single point with band energies (6 atoms, 96 k-points, bands at 3 k-points): 2.4 min on 16 vCPUs (AMD EPYC).", "Together these used 44 vCPU-minutes."]}}